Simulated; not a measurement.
{"formula": "BaBiBS4", "space_group": "C2/m", "property": "point defect", "of": {"defect": "F on S's site", "site": ["S", "8j", 0.1395, 0.2477, 0.5708]}, "method": {"name": "HSE06 supercell at one k-point, with the atoms held where r²SCAN left them after a search in PBEsol, and corrected for its size", "program": "VASP 6.6.1, with our DFT code for the band gap and the permittivities, and pydefect 0.10.1 for the correction", "known_error": "Twenty donors' levels were 0.13 eV from measured ones on average, but the eight deeper than 0.1 eV were 0.3 off and the worst 1.2."}, "notes": ["Only the nearest neighbours are listed, so longer bonds may be left out.", "In such a compound of Bi, HSE06's gap may be too wide as well as too narrow, and the levels' depths err with it.", "The remaining notes are on the crystal's structure and ground state.", "Without spin–orbit coupling, the gap in r²SCAN of a compound of Pb, Bi or Po can be far wider than the real one, as it is in PbTe and Bi₂Te₃.", "With spin–orbit coupling a gap in r²SCAN is usually too narrow, so it needn't be nearer the real one than the gap without."], "caution": "Some of these results are doubtful; see the notes after them.", "structure": {"cell": {"a": 15.173, "b": 6.269, "c": 7.676, "beta": 101.29}, "sites": [["Ba", "4i", 0.1805, 0, 0.1905], ["Bi", "4i", 0.4515, 0, 0.2419], ["B", "4i", 0.1041, 0, 0.656], ["S", "4i", 0.0348, 0, 0.82], ["S", "4i", 0.3397, 0, 0.9546], ["S", "8j", 0.1395, 0.2477, 0.5708]], "relaxed_in": "r²SCAN", "starting_structure": "a measured one from the Crystallography Open Database"}, "values": {"host_band_gap_eV": 2.79, "stable_charges": null, "transition_levels": [{"charges": "+1/-1", "above_valence_band_eV": null, "below_conduction_band_eV": null}]}, "ground_state": {"method": "r²SCAN", "program": "our DFT code", "energy_above_hull_meV_per_atom": 0, "magnetic_order": "none"}, "notes_on_the_results": {"notes": ["Charges from +1 to −1 were calculated, in a supercell of 56 atoms whose images lie 9.9 Å apart. There, at one mean-value k-point, away from Γ, VASP relaxed 13 defect structures with PBEsol, and then, with r²SCAN, the best at each charge that the defect held. A relaxation stops, often at its first step in the second functional, once it is predicted to gain under 4 meV more in the first or 8 meV in the second, and that gain is counted. One that runs out of steps may have up to 50 meV left. The size correction (after Kumagai and Oba) uses a static permittivity taken as 8 to over 200 by axis. In our DFT code's perturbation theory with r²SCAN a polar vibration is too near zero in frequency to fix the permittivity, and that vibration is taken as real and very soft. Of three sites it is on the one that is lowest at a charge of +1, by 0.18 and 0.52 eV in PBEsol. Its other charges were started only there, and on another site its levels may differ.", "VASP then ran HSE06 on four of the defect's structures and on the perfect cell, with the atoms held. Those are the states that were stable in r²SCAN or might become so, and the hybrid hasn't tested any other charge. The valence-band top is the perfect cell's highest level, moved by r²SCAN's step from its k-point to the true top, and the gap of 2.8 eV is HSE06's by our DFT code. These values leave out spin–orbit coupling, which narrows the ground state's gap by 0.31 eV.", "The study in r²SCAN has these doubts. An electron traps itself beside it by 0.69 eV, and in the perfect crystal by 0.56 eV, so the defect hardly binds it, and the energy and levels at a charge of 0 aren't counted. The hybrid ran only on its structures, so a level beside a charge of 0 isn't settled here either.", "As the Fermi level rises through the gap, the defect's charge seems to go from +1 to −1. (+1/−1) isn't settled: at a charge of 0, the study in r²SCAN, with self-interaction taken out, traps its electron, and the hybrid binds it less than that study does, and by under 0.6 eV if at all, on a structure from that study. Whatever that state's energy, the charges +1 and −1 cross 2.43 eV above the valence-band top and 0.36 eV below the conduction-band bottom, so the donor level is at least that deep. The charge of −1 may not be stable at all, since the state at a charge of 0 may lie lower.", "Counting from the valence-band top, the study from r²SCAN's energies, in the same gap, has (+1/0) at 2.09 eV; (0/−1) unsettled at 2.74 eV. That study's energy at a charge of 0 isn't plain r²SCAN's, whose self-interaction tends to spread a carrier. The trapped electron's energy is taken from its orbital, as calculated in the same structure without that carrier. Not all of that study's levels are settled.", "At a charge of +1, it has 1 B at 1.39 Å, where S had 1 B at 1.81 Å and 1 Bi at 2.69 Å (of which 1 Bi is now 3.69 Å away), and lies 0.7 Å off the site. At a charge of −1, it has 1 B at 1.38 Å, where S had 1 B at 1.81 Å and 1 Bi at 2.69 Å (of which 1 Bi is now 3.36 Å away), and lies 0.7 Å off the site.", "With self-interaction taken out, the study in r²SCAN traps an electron 0.70 eV from the conduction-band bottom, at a charge of 0. Methods can differ by half an eV or more on such a carrier, even on one structure.", "At a charge of −1 at least one starting structure didn't settle, or rearranged the whole cell, and is left out.", "These further numbers aren't settled. A state at a charge of 0 isn't counted, since a carrier is bound less than in r²SCAN with its self-interaction taken out. If it is counted, then by HSE06's own states, at +1, 0 and −1, the metastable (+1/0) lies 0.32 eV below the conduction-band bottom."]}, "run_times": {"this_property": ["Our DFT code, r²SCAN single point (14 atoms, 30 k-points): 9 s on 4 vCPUs (AMD EPYC).", "Our DFT code, HSE06 single point with band energies (14 atoms, 30 k-points, bands at 5 k-points): 3.0 min on 16 vCPUs (AMD EPYC).", "Our DFT code, r²SCAN single point with band energies (14 atoms, 64 k-points, bands at 4 k-points): 15 s on 4 vCPUs (AMD EPYC).", "Our DFT code, r²SCAN DFPT Γ-point phonons, permittivity and Born charges with their ground state (14 atoms, 48 k-points, further k-points of its own for the field's response): 59 s on 16 vCPUs (AMD EPYC).", "Our DFT code, r²SCAN DFPT Γ-point phonons with their ground state (14 atoms, 192 k-points): 82 s on 16 vCPUs (AMD EPYC).", "pydefect, finite-size charge corrections, 24 runs: 3 to 7 s each on 4 vCPUs (AMD EPYC), summing to 2.1 min.", "Its runs, timed or not, include those on the perfect crystal, and the semilocal search for the defect's structures."]}}